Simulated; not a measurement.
{"formula": "Ga2PbAt6", "space_group": "R3", "property": "orbital make-up of the electronic states", "method": {"name": "r²SCAN+rVV10, with Löwdin's projections of the states", "program": "our DFT code", "known_error": "In our tests on 61 crystals, our DFT code and VASP agreed within 0.05 eV on a centre and 1 point on a share nine times in ten, but another choice of orbitals often changes a share by 10 to 60% of itself, and typically moves a centre by 0.1 eV, or by 0.3 for an early metal's d and 0.7 for a metal's p."}, "notes": ["Our DFT code projects the states on free atoms' orbitals, made orthogonal by Löwdin's method, and our own script averages over energy, so counts and shares are approximate.", "A shell's centre is the mean energy of the middle 80% of its filled states, over all its element's atoms, and its marks are the means around their 10% and 90% points. Its count includes its share of the bonds, so a formally empty shell has one too.", "Energies are from the valence-band top, and states are counted down to −17 eV. A shell may have gaps between its marks, so its centre is a mean and needn't be a level. Weight in a distant band can pull a mark far out, and the centre too.", "The shares of the highest filled and the lowest empty state are means over any states that are degenerate with them. Those within 0.3 eV can differ, since a flatter band nearby can outweigh that state.", "The rest of the states lies in shells that aren't named, such as most elements' outer s, or in no orbital, as between the atoms.", "These states are calculated without spin–orbit coupling, which would split At 6p and Pb 6p, and could mix or swap the make-up of the band edges.", "The remaining notes are on the crystal's structure and ground state.", "Nearly all the compounds of At from which the hull is built are copies of like elements' compounds, so a missing competing phase is likelier than usual.", "Spin–orbit coupling, left out unless a result names it, is strong in At. In our r²SCAN tests it raised four astatides' formation energies by 0.2 eV per At atom, lowered KAtF₄'s by as much, and narrowed the astatides' gaps by up to 0.9 eV.", "The ground state's two gaps alone don't show whether spin–orbit coupling has inverted the bands.", "Without spin–orbit coupling, the gap in r²SCAN+rVV10 of a compound of Pb, Bi or Po can be far wider than the real one, as it is in PbTe and Bi₂Te₃.", "With spin–orbit coupling a gap in r²SCAN+rVV10 is usually too narrow, unless the bands are inverted, so it needn't be nearer the real one than the gap without."], "structure": {"cell": {"a": 7.563, "c": 23.387}, "sites": [["Ga", "3a", 0, 0, 0], ["Ga", "3a", 0, 0, 0.1025], ["Pb", "3a", 0, 0, 0.3837], ["At", "9b", -0.0003, 0.6715, 0.8094], ["At", "9b", 0.0058, 0.3414, 0.2924]], "relaxed_in": "r²SCAN+rVV10", "starting_structure": "a guess, made by putting other elements into another crystal's structure, with its cell estimated from like compounds, by learned potentials and a fit to DFT's volumes"}, "values": {"filled_shells": {"Ga 4s": {"electrons_per_atom": 1.2, "centre_eV": -6.18, "lower_mark_eV": -10.0, "upper_mark_eV": -3.0}, "Ga 4p": {"electrons_per_atom": 1.8, "centre_eV": -4.05, "lower_mark_eV": -14.3, "upper_mark_eV": -1.1}, "Pb 6s": {"electrons_per_atom": 2.0, "centre_eV": -7.67, "lower_mark_eV": -8.0, "upper_mark_eV": -2.6}, "Pb 6p": {"electrons_per_atom": 1.7, "centre_eV": -2.71, "lower_mark_eV": -9.4, "upper_mark_eV": -1.5}, "At 6p": {"electrons_per_atom": 5.1, "centre_eV": -1.83, "lower_mark_eV": -3.7, "upper_mark_eV": -0.6}}, "shares_within_0.3_eV_of_the_valence_band_top_percent": {"At 6p": 79, "Ga 4p": 9, "Ga 4s": 6, "Pb 6s": 3, "Pb 6p": 1, "the rest": 1}, "shares_within_0.3_eV_of_the_conduction_band_bottom_percent": {"At 6p": 42, "Ga 4s": 27, "Pb 6p": 17, "Ga 4p": 6, "the rest": 8}, "shares_of_the_highest_filled_state_percent": {"At 6p": 81, "Ga 4s": 7, "Ga 4p": 6, "Pb 6s": 4, "the rest": 2}, "shares_of_the_lowest_empty_state_percent": {"At 6p": 35, "Ga 4s": 24, "Pb 6p": 23, "Ga 4p": 8, "the rest": 10}}, "ground_state": {"method": "r²SCAN+rVV10", "program": "our DFT code", "energy_above_hull_meV_per_atom": 0, "magnetic_order": "none"}, "run_times": {"this_property": ["Our DFT code, r²SCAN+rVV10 single point with density of states (9 atoms, 4×4×4 k-mesh, 9×9×9 k-mesh for the density of states): 85 s on 16 vCPUs (Intel Xeon)."]}}